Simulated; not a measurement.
{"formula": "MgMnGeO4", "space_group": "Imma", "property": "electric field gradients and quadrupole couplings", "method": {"name": "r²SCAN+U (U = 1.7 eV on Mn)", "program": "dft", "known_error": "In our tests on 74 crystals, none a known magnet or with a U, 83 quadrupole couplings lay typically 10% from the measured ones, but small ones can be far off, and in four salts with nearly degenerate d orbitals Fe's Mössbauer splittings were mostly 1.6 to 3 times too large."}, "notes": ["The gradients are for atoms at rest. Vzz is the tensor's principal value of largest size. A coupling is the size of eQVzz/h, for the isotope's tabulated quadrupole moment Q (Stone, IAEA, INDC(NDS)-0833, 2021). A site's number counts its element's sites in the structure's order.", "The gradients are those of the magnetic state, whose order, uneven filling of the orbitals or slight distortion can give a site a gradient or an asymmetry that the structure's symmetry forbids. Where it makes a site's atoms differ, the largest is given. An NQR line leaves out the hyperfine field of that order, which would split it.", "The remaining notes are on the crystal's structure and ground state.", "In our tests on oxides of divalent Mn or Ni, the gap in r²SCAN with a U was mostly too narrow, by up to 1.8 eV.", "r²SCAN+U can choose the wrong magnetic order, or give one to a crystal that really has none."], "caution": "The crystal's structure or ground state is in some doubt; see the notes after the results.", "structure": {"cell": {"a": 5.942, "b": 5.936, "c": 8.698}, "sites": [["Mg", "4e", 0, 0.25, 0.642], ["Mn", "4c", 0.25, 0.25, 0.25], ["Ge", "4a", 0, 0, 0], ["O", "8h", 0, 0.0019, 0.2122], ["O", "8i", 0.2214, 0.25, -0.0016]], "relaxed_in": "r²SCAN+U (U = 1.7 eV on Mn)", "starting_structure": "a guess, made by putting other elements into a known structure and scaling its cell"}, "values": {"sites": {"Mg": {"Vzz_1e21_V_per_m2": -0.97, "asymmetry": 0.11, "isotope": "25Mg", "quadrupole_coupling_size_MHz": 4.68, "highest_NQR_line_MHz": 1.4}, "Mn": {"Vzz_1e21_V_per_m2": 5.44, "asymmetry": 0.25, "Vzz_axis": "at 77° to its shortest bond (to O)", "isotope": "55Mn", "quadrupole_coupling_size_MHz": 43.4, "highest_NQR_line_MHz": 12.9}, "Ge": {"Vzz_1e21_V_per_m2": -10.2, "asymmetry": 0.3, "isotope": "73Ge", "quadrupole_coupling_size_MHz": 48.3, "highest_NQR_line_MHz": 7.98}, "O1": {"Vzz_1e21_V_per_m2": 8.25, "asymmetry": 0.04, "isotope": "17O", "quadrupole_coupling_size_MHz": 5.11, "highest_NQR_line_MHz": 1.53}, "O2": {"Vzz_1e21_V_per_m2": -6.99, "asymmetry": 0.5, "isotope": "17O", "quadrupole_coupling_size_MHz": 4.33, "highest_NQR_line_MHz": 1.24}}}, "ground_state": {"method": "r²SCAN+U", "program": "dft", "energy_above_hull_meV_per_atom": 95, "magnetic_order": "antiferromagnetic"}, "notes_on_the_results": {"notes": ["By Löwdin's projections, Mn's d orbitals hold 5.27 electrons, and dxy + dx²−y² − (dxz + dyz)/2 − dz² is +0.04, with z along the axis of Vzz. These counts move charge from anions to cations, so they compare only between sites with like neighbours, and to about 0.03 electron. A positive imbalance makes Vzz more positive, but uneven p orbitals, which aren't counted, often outweigh it.", "The remaining notes are on the crystal's structure and ground state.", "Another structure of this formula, one from the Materials Project in space group Pnma, lies 91 meV per atom below the crystal."]}, "run_times": {"this_property": ["r²SCAN+U single point with electric field gradients (28 atoms, 150 k-points, spin-polarised): 37 s on 16 vCPUs (AMD EPYC).", "r²SCAN+U single point (28 atoms, 150 k-points, spin-polarised): 52 s on 16 vCPUs (Intel Xeon).", "Together these used 24 vCPU-minutes."]}}